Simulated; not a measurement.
{"formula": "NaScIn2I6", "space_group": "R3", "property": "electric field gradients and quadrupole couplings", "method": {"name": "r²SCAN+rVV10", "program": "dft", "known_error": "In our tests on 74 crystals, 83 quadrupole couplings of various elements lay typically 10% from the measured ones, and within 25% four times in five, though small ones can be far off."}, "notes": ["The gradients are for atoms at rest. Vzz is the tensor's principal value of largest size. A coupling is the size of eQVzz/h, for the isotope's tabulated quadrupole moment Q (Stone, IAEA, INDC(NDS)-0833, 2021). A site's number counts its element's sites in the structure's order.", "Spin–orbit coupling is left out, which can move the gradients at and beside In and I. In our tests it moved some heavy elements' by next to nothing, and Bi's in Bi₂Se₃ by over half.", "The remaining notes are on the crystal's structure and ground state.", "The gap of a halide in r²SCAN+rVV10 is typically 25 to 35% too narrow, by our tests.", "With spin–orbit coupling a gap in r²SCAN+rVV10 is usually too narrow, so it needn't be nearer the real one than the gap without."], "values": {"sites": {"Na": {"Vzz_1e21_V_per_m2": 0.161, "asymmetry": 0.0, "isotope": "23Na", "quadrupole_coupling_size_MHz": 0.405, "highest_NQR_line_MHz": 0.202}, "Sc": {"Vzz_1e21_V_per_m2": 0.151, "asymmetry": 0.0, "isotope": "45Sc", "quadrupole_coupling_size_MHz": 0.805, "highest_NQR_line_MHz": 0.173}, "In1": {"Vzz_1e21_V_per_m2": 1.04, "asymmetry": 0.0, "isotope": "115In", "quadrupole_coupling_size_MHz": 19.4, "highest_NQR_line_MHz": 3.23}, "In2": {"Vzz_1e21_V_per_m2": 1.45, "asymmetry": 0.0, "isotope": "115In", "quadrupole_coupling_size_MHz": 27.2, "highest_NQR_line_MHz": 4.53}, "I1": {"Vzz_1e21_V_per_m2": 15.4, "asymmetry": 0.6, "Vzz_axis": "towards a neighbouring Sc", "isotope": "127I", "quadrupole_coupling_size_MHz": 257, "highest_NQR_line_MHz": 72.5}, "I2": {"Vzz_1e21_V_per_m2": 13.8, "asymmetry": 0.72, "Vzz_axis": "towards a neighbouring Sc", "isotope": "127I", "quadrupole_coupling_size_MHz": 230, "highest_NQR_line_MHz": 63.8}}}, "structure": {"cell": {"a": 8.254, "c": 19.847}, "sites": [["Na", "3a", 0, 0, 0], ["Sc", "3a", 0, 0, 0.4946], ["In", "3a", 0, 0, 0.2787], ["In", "3a", 0, 0, 0.7895], ["I", "9b", 0.0143, 0.4185, 0.2411], ["I", "9b", 0.0818, 0.72, 0.0746]], "relaxed_in": "r²SCAN+rVV10", "starting_structure": "a calculated one from the Alexandria database"}, "ground_state": {"method": "r²SCAN+rVV10", "program": "dft", "energy_above_hull_meV_per_atom": 50, "magnetic_order": "none"}, "notes_on_the_results": {"notes": ["By Löwdin's projections, I1's p orbital along the axis of Vzz holds 1.74 electrons, and the two across it 1.82 each on average; I2's p orbital along the axis of Vzz holds 1.75 electrons, and the two across it 1.81 each on average. These counts move charge from anions to cations, so they compare only between sites with like neighbours, and to about 0.03 electron. In our tests an imbalance of under 0.2 electron followed the gradient poorly."]}, "run_times": {"this_property": ["r²SCAN+rVV10 single point with electric field gradients (10 atoms, 5×5×5 k-mesh): 62 s on 4 vCPUs (Intel Xeon).", "r²SCAN+rVV10 single point (10 atoms, 5×5×5 k-mesh): 56 s on 4 vCPUs (Intel Xeon).", "Together these used 7.9 vCPU-minutes."]}}